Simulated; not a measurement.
{"material": "GaN with Mg on 8.33% of the cation sites and Ge on 8.33% of the cation sites, stress-free", "wanted": "its permittivity, stiffness and piezoelectric constants", "series": ["GaN with 4 Mg on cation sites and 4 X on cation sites, in a cell of 48 formula units, stress-free: the element X changes", "GaN with 4 X on cation sites and 4 Ge on cation sites, in a cell of 48 formula units, stress-free: the element X changes", "GaN with n Mg on cation sites and n Ge on cation sites, in a cell of 48 formula units, stress-free: the number n changes"], "method": "Plane-wave PAW DFT in our DFT code, at 0 K, in a neutral periodic cell of 48 formula units, Ga40Mg4Ge4N48, with a smooth cutoff centred at 570 eV (510 in HSE06). Structures were searched with the learned potential PET-MAD, and relaxed on the forces of r²SCAN+rVV10. The cations are in one fixed quasi-random arrangement. The cell's a and c are relaxed, and it keeps its hexagonal shape. Values in r²SCAN, PBEsol, LDA and HSE06 are each relaxed again in that functional, on its own lattice. Gaps are between the last filled and the first empty level on four k-points that include Γ, after a search for lower electronic states. Optical permittivities and Born charges are by perturbation theory, on k-points that our DFT code refines. The ions' harmonic response, the stiffness and the Berry phases are by finite differences on a shifted 2×2×2 k-mesh, and in HSE06 on those four points.", "definitions": "Permittivities are relative and at fixed strain, stiffnesses are at fixed field, and piezoelectric constants are the proper ones. All are those of one domain, with no part from moving walls, hopping defects or a change of phase. Axis 3 is c, from a cation to the anion that it bonds along c, and the tensors are averaged about it. d33f = e33/C33 and e31f = e31 − e33·C13/C33 are a clamped film's, kt² = e33²/(e33² + ε₀·ε33·C33), and the sound speed is the longitudinal one at open circuit. The effective polar frequency is that at which one vibration with all the Born charges' strength would give the ions' part of the permittivity. The shifts are means along axis 3, for a field or a strain along it, and linearity is tested only there. Coordinations are Hoppe's effective ones.", "known_errors": ["Mean errors of r²SCAN+rVV10 against measurements at room temperature, with marks that were set beforehand: undoped wurtzites' stiffness, 5% on 15 values (mark 10%); undoped wurtzites' piezoelectric constants, 17% on 6 values (mark 20%); undoped wurtzites' static permittivity, 8% on 5 values (mark 15%); d33 in wurtzite alloys other than AlScN, 57% on 4 values (mark 30%), which misses; their gain in d33, 37% on 6 changes with doping (mark 50%); wurtzites' optical permittivity, 12% on 11 values (mark 10%) and 37% on 5 changes with doping (mark 50%), which misses.", "For GaN alone, the sizes were off by these amounts: static permittivity +0 to +1% (2 values); stiffness −2 to +5% (5 values); optical permittivity +1% (1 value).", "Most alloys' measured values are films' or resonators', and laboratories differ by up to about half, so that error may not all be the method's. Strained films, GaN's piezoelectric constants and hosts other than AlN, GaN and ZnO weren't checked against measurements.", "Against denser k-meshes, in three alloys, the semilocal permittivities, stiffnesses and e33 moved by 0.2% at most, and the shears' e by under 2%.", "In 8 polar cells VASP, along our DFT code's patterns of shifts, differed on average by 12.6% in the ions' part of ε33, 1.2% in e33 and 0.3% in C33.", "In 12 nitride alloys, the standard deviation between two or three quasi-random arrangements was 0 to 8% in e33, 1 to 12% in d33f and 0 to 5% in ε33."], "phases": {"wurtzite": {"static_permittivity_33": {"r²SCAN+rVV10": 10.65, "r²SCAN": 10.75, "PBEsol": 11.37, "LDA": 10.88, "HSE06": 10.4}, "static_permittivity_11": {"r²SCAN+rVV10": 9.62, "r²SCAN": 9.68, "PBEsol": 10.24, "LDA": 9.83, "HSE06": 9.34}, "optical_permittivity_33": {"r²SCAN+rVV10": 5.51, "r²SCAN": 5.51, "PBEsol": 6.03, "LDA": 5.82, "HSE06": 5.18}, "optical_permittivity_11": {"r²SCAN+rVV10": 5.35, "r²SCAN": 5.35, "PBEsol": 5.84, "LDA": 5.64, "HSE06": 5.04}, "e33_C_per_m2": {"r²SCAN+rVV10": 0.82, "r²SCAN": 0.75, "PBEsol": 0.79, "LDA": 0.86, "HSE06": 0.79}, "e31_C_per_m2": {"r²SCAN+rVV10": -0.44, "r²SCAN": -0.41, "PBEsol": -0.43, "LDA": -0.47, "HSE06": -0.42}, "e15_C_per_m2": {"r²SCAN+rVV10": -0.31, "r²SCAN": -0.29, "PBEsol": -0.3, "LDA": -0.33, "HSE06": -0.3}, "d33_pm_per_V": {"r²SCAN+rVV10": 3.0, "r²SCAN": 2.7, "PBEsol": 3.1, "LDA": 3.1, "HSE06": 2.9}, "d31_pm_per_V": {"r²SCAN+rVV10": -1.5, "r²SCAN": -1.4, "PBEsol": -1.6, "LDA": -1.6, "HSE06": -1.4}, "d15_pm_per_V": {"r²SCAN+rVV10": -3.4, "r²SCAN": -3.1, "PBEsol": -3.5, "LDA": -3.6, "HSE06": -3.1}, "d33f_pm_per_V": {"r²SCAN+rVV10": 2.19, "r²SCAN": 2.03, "PBEsol": 2.23, "LDA": 2.27, "HSE06": 2.12}, "e31f_C_per_m2": {"r²SCAN+rVV10": -0.66, "r²SCAN": -0.6, "PBEsol": -0.64, "LDA": -0.7, "HSE06": -0.62}, "thickness_coupling_kt2_percent": {"r²SCAN+rVV10": 1.9, "r²SCAN": 1.6, "PBEsol": 1.7, "LDA": 2.0, "HSE06": 1.8}, "C33_GPa": {"r²SCAN+rVV10": 374, "r²SCAN": 370, "PBEsol": 352, "LDA": 377, "HSE06": 372}, "C11_GPa": {"r²SCAN+rVV10": 347, "r²SCAN": 344, "PBEsol": 326, "LDA": 348, "HSE06": 350}, "C12_GPa": {"r²SCAN+rVV10": 131, "r²SCAN": 127, "PBEsol": 123, "LDA": 133, "HSE06": 128}, "C13_GPa": {"r²SCAN+rVV10": 96, "r²SCAN": 92, "PBEsol": 91, "LDA": 98, "HSE06": 95}, "C44_GPa": {"r²SCAN+rVV10": 92, "r²SCAN": 93, "PBEsol": 87, "LDA": 91, "HSE06": 96}, "sound_speed_along_c_km_per_s": {"r²SCAN+rVV10": 8.08, "r²SCAN": 8.04, "PBEsol": 7.86, "LDA": 8.03, "HSE06": 8.07}, "gap_eV": {"r²SCAN+rVV10": 1.98, "r²SCAN": 1.98, "PBEsol": 1.51, "LDA": 1.71, "HSE06": 2.86}, "lattice_constants_A": {"r²SCAN+rVV10": [3.186, 5.183], "r²SCAN": [3.193, 5.194], "PBEsol": [3.193, 5.196], "LDA": [3.163, 5.15], "HSE06": [3.193, 5.186]}, "what_explains_them_in_r²SCAN+rVV10": {"c_over_a": 1.627, "mean_u": 0.3773, "least_and_most_buckling_of_a_column_A": [0.58, 0.68], "volume_per_cation_site_A3": 22.79, "density_g_per_cm3": 5.844, "by_element": {"Ga": {"coordination": 3.9, "bond_A": 1.942, "bader_charge_e": 1.66, "born_charge_11_33_e": [2.64, 2.77], "shift_against_N_pm_per_MV_per_cm": 0.24, "shift_against_N_pm_per_percent_of_strain": 0.82}, "Mg": {"coordination": 4.0, "bond_A": 2.034, "bader_charge_e": 1.7, "born_charge_11_33_e": [1.85, 2.0], "shift_against_N_pm_per_MV_per_cm": 0.23, "shift_against_N_pm_per_percent_of_strain": 1.1}, "Ge": {"coordination": 4.0, "bond_A": 1.883, "bader_charge_e": 2.06, "born_charge_11_33_e": [3.12, 3.12], "shift_against_N_pm_per_MV_per_cm": 0.18, "shift_against_N_pm_per_percent_of_strain": 0.81}, "N": {"coordination": 3.9, "bond_A": 1.943, "bader_charge_e": -1.7, "born_charge_11_33_e": [-2.61, -2.73]}}, "effective_polar_frequency_11_33_per_cm": [550, 524], "ions'_part_of_the_permittivity_33": {"linear": 5.14, "between fields of ±1 MV/cm": 5.14}, "with_the_ions_clamped": {"e33_C_per_m2": -0.8, "C33_GPa": 450}, "ions'_part_of_e33_C_per_m2": {"linear": 1.62, "between strains of ±0.5%": 1.62}}}}, "changes": {"from": "GaN, stress-free", "the wurtzite phase's static permittivity along c": {"r²SCAN+rVV10": 0.11, "r²SCAN": 0.12, "PBEsol": 0.18, "LDA": 0.18, "HSE06": 0.12, "methods_agree_on_the_sign": "yes"}, "the wurtzite phase's e33, in C/m²": {"r²SCAN+rVV10": 0.03, "r²SCAN": 0.02, "PBEsol": 0.04, "LDA": 0.05, "HSE06": 0.02, "methods_agree_on_the_sign": "yes"}, "the wurtzite phase's d33 with its plane clamped, in pm/V": {"r²SCAN+rVV10": 0.23, "r²SCAN": 0.21, "PBEsol": 0.27, "LDA": 0.29, "HSE06": 0.2, "methods_agree_on_the_sign": "yes"}, "the wurtzite phase's thickness coupling kt², in %": {"r²SCAN+rVV10": 0.3, "r²SCAN": 0.2, "PBEsol": 0.2, "LDA": 0.3, "HSE06": 0.2, "methods_agree_on_the_sign": "yes"}, "the wurtzite phase's C33, in GPa": {"r²SCAN+rVV10": -30, "r²SCAN": -29, "PBEsol": -30, "LDA": -32, "HSE06": -29, "methods_agree_on_the_sign": "yes"}}, "r²SCAN+rVV10_structure_of_the_wurtzite_phase": {"cell_A": [[9.559, 0.0, 0.0], [0.0, 11.038, 0.0], [0.0, 0.0, 10.366]], "fractional_positions": {"Ga": "0.9988 0.9988 0.9983; 0.1675 0.2488 0.9975; 0.0016 0.1660 0.2502; 0.1657 0.4135 0.2506; 0.0016 0.9993 0.5014; 0.1687 0.2474 0.5022; 0.9993 0.1669 0.7501; 0.1674 0.4155 0.7472; 0.0009 0.4994 0.9958; 0.1688 0.7502 0.9965; 0.9993 0.6662 0.2529; 0.1666 0.9189 0.2521; 0.9999 0.5014 0.5037; 0.1609 0.7537 0.5037; 0.0008 0.6680 0.7499; 0.1666 0.9176 0.7509; 0.3346 0.9984 0.9974; 0.5012 0.2515 0.9981; 0.3336 0.1666 0.2505; 0.4982 0.4142 0.2506; 0.4972 0.2466 0.5036; 0.3352 0.1632 0.7502; 0.3335 0.5009 0.9978; 0.4979 0.7491 0.9934; 0.5027 0.9213 0.2528; 0.5037 0.7539 0.5027; 0.4987 0.9162 0.7509; 0.8316 0.2509 0.9956; 0.6642 0.1653 0.2517; 0.6654 0.9992 0.5026; 0.8331 0.2465 0.5017; 0.6650 0.1672 0.7503; 0.8328 0.4175 0.7490; 0.6657 0.5000 0.9942; 0.8337 0.7512 0.9955; 0.8311 0.9210 0.2533; 0.6671 0.5005 0.5032; 0.8355 0.7528 0.5027; 0.6679 0.6678 0.7478; 0.8348 0.9171 0.7508", "Mg": "0.3330 0.0002 0.5007; 0.4999 0.4156 0.7491; 0.3329 0.6682 0.7483; 0.6669 0.0006 0.9963", "Ge": "0.3325 0.6645 0.2508; 0.3312 0.4977 0.5020; 0.8353 0.4156 0.2511; 0.6690 0.6668 0.2525", "N": "0.9987 0.9998 0.1880; 0.1661 0.2509 0.1868; 0.0004 0.1679 0.4374; 0.1687 0.4199 0.4383; 0.9997 0.0024 0.6885; 0.1660 0.2488 0.6893; 0.9992 0.1674 0.9395; 0.1674 0.4165 0.9381; 0.9949 0.4972 0.1903; 0.1717 0.7453 0.1918; 0.9981 0.6645 0.4380; 0.1596 0.9125 0.4347; 0.9999 0.4996 0.6890; 0.1587 0.7541 0.6866; 0.0010 0.6653 0.9413; 0.1655 0.9163 0.9417; 0.3339 0.9986 0.1884; 0.5005 0.2517 0.1891; 0.3324 0.1748 0.4340; 0.4958 0.4214 0.4392; 0.3320 0.9983 0.6962; 0.4994 0.2428 0.6863; 0.3339 0.1670 0.9406; 0.4988 0.4193 0.9485; 0.3315 0.5040 0.1932; 0.5011 0.7410 0.1934; 0.3330 0.6612 0.4343; 0.5065 0.9124 0.4357; 0.3260 0.4973 0.6754; 0.5082 0.7520 0.6845; 0.3322 0.6649 0.9465; 0.4942 0.9112 0.9384; 0.6677 0.0013 0.1935; 0.8326 0.2571 0.1900; 0.6664 0.1683 0.4389; 0.8339 0.4160 0.4321; 0.6685 0.0000 0.6903; 0.8339 0.2517 0.6875; 0.6670 0.1754 0.9363; 0.8342 0.4188 0.9389; 0.6731 0.5025 0.1939; 0.8279 0.7475 0.1905; 0.6692 0.6653 0.4318; 0.8339 0.9172 0.4403; 0.6745 0.5039 0.6849; 0.8346 0.7501 0.6882; 0.6674 0.6663 0.9394; 0.8408 0.9124 0.9362"}}, "run_times": ["one phase's search with PET-MAD, and its r²SCAN+rVV10 relaxations in our DFT code, 2 runs (96 atoms): 128 to 171 s each on 8 vCPUs (AMD EPYC, Intel Xeon).", "r²SCAN+rVV10 relaxations and responses to fields and strains, for 1 phase, in our DFT code (96 atoms): 112 s on one H100.", "the phases relaxed again in r²SCAN, in our DFT code, with steps from PET-MAD (96 atoms): 248 s on 8 vCPUs (Intel Xeon).", "r²SCAN relaxations and responses to fields and strains, for 1 phase, in our DFT code (96 atoms): 75 s on one H100.", "the phases relaxed again in PBEsol, in our DFT code, with steps from PET-MAD (96 atoms): 65 s on 8 vCPUs (Intel Xeon).", "PBEsol relaxations and responses to fields and strains, for 1 phase, in our DFT code (96 atoms): 71 s on one H100.", "the phases relaxed again in LDA, in our DFT code, with steps from PET-MAD (96 atoms): 44 s on 8 vCPUs (Intel Xeon).", "LDA relaxations and responses to fields and strains, for 1 phase, in our DFT code (96 atoms): 61 s on one H100.", "HSE06 relaxations and responses to fields and strains, for 1 phase, in our DFT code (96 atoms): 201 s on one H100."]}